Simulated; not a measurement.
{"formula": "YbCdPb", "space_group": "P-62m", "property": "electron–phonon coupling and superconductivity", "method": {"name": "Harmonic phonons and their coupling to the electrons by linear response in r²SCAN, without spin–orbit coupling, and then the isotropic Eliashberg equations, with an assumed μ* of 0.13, the conventional value (arXiv:cond-mat/9604124), which we take at the phonons' root mean square energy", "program": "dft", "known_error": "In our tests on 39 superconductors it gave 0.3 to 5.5 times the measured transition temperature, and typically 1.3 times, on 20 its λ was typically 1.5 times the value inferred from experiment, and a few metals that hardly superconduct, or don't, got transitions of up to 12 K, but no crystal in those tests has f electrons among its bands."}, "notes": ["The mesh of phonons stands for a supercell 14 Å wide. The electrons' smearing of 0.4 eV, with which the phonons were calculated, can hide a weak charge-density wave. For the sums over the Fermi surface, the phonons and their coupling were interpolated onto a much denser mesh.", "A transition temperature of zero means that none was found down to 0.1 K.", "The remaining notes are on the crystal's structure and ground state.", "r²SCAN binds trivalent Yb too weakly, by about 0.6 eV for each Yb atom beyond its usual error, and divalent YbCl₂ by 0.4, in our tests against measurement. It also puts Yb's filled 4f levels too high, which narrows the gap of a compound of divalent Yb or closes it."], "caution": "The crystal's structure or ground state is in some doubt; see the notes after the results.", "values": {"electron_phonon_coupling_lambda": 0.24, "lambda_by_the_element_that_moves": {"Yb": 0.07, "Cd": 0.08, "Pb": 0.09}, "three_lowest_branches_share_of_lambda_percent": 35, "most_strongly_coupled_share_of_the_zone_that_gives_half_of_lambda_percent": 28, "superconducting_temperature_K": 0.0, "superconducting_temperature_at_other_mu_star_K": {"0.10": 0, "0.16": 0}, "superconducting_temperature_anisotropic_K": 0.0, "sommerfeld_coefficient_with_phonon_enhancement_mJ_per_K2_per_mol_of_formula_units": 3.3, "states_of_both_spins_at_fermi_level_per_eV_per_atom": 0.37, "plasma_energy_eV": 1.7, "root_mean_square_fermi_speed_1e6_m_per_s": 0.29, "coupling_weighted_logarithmic_mean_phonon_energy_meV": 6.3, "coupling_weighted_root_mean_square_phonon_energy_meV": 8.3, "lambda_times_mean_square_phonon_energy_meV2": 17, "phonon_energy_below_which_half_of_lambda_lies_meV": 6.9, "highest_phonon_energy_meV": 17}, "structure": {"cell": {"a": 7.746, "c": 4.688}, "sites": [["Yb", "3f", 0.423, 0, 0], ["Cd", "3g", 0.7504, 0, 0.5], ["Pb", "1a", 0, 0, 0], ["Pb", "2d", "1/3", "2/3", 0.5]], "relaxed_in": "r²SCAN", "starting_structure": "a calculated one from the Materials Project"}, "ground_state": {"method": "r²SCAN", "program": "dft", "energy_above_hull_meV_per_atom": 0, "magnetic_order": "none"}, "notes_on_the_results": {"notes": ["With an eighth of the points on the mesh for the Fermi surface, λ comes out 7% lower. The density of states on the mesh for the Fermi surface is 10% above the converged one, so λ is probably about as much too high. The figure that is given for the states at the Fermi level is the converged one, and not the mesh's. There were 4 runs, in which the phonons' mesh, the k-points and the Fermi surface's mesh stood for supercells of the following widths. At 14, 28 and 84 Å, the Fermi surface wasn't well resolved, and λ was 0.23. At 14, 28 and 113 Å, the Fermi surface wasn't well resolved, and λ was 0.24. The run at 14, 28 and 169 Å gave this result. At 15, 31 and 155 Å, the Fermi surface wasn't well resolved, and λ was 0.24. No larger mesh was tried, by our limits on a calculation's memory and time. The usual correction of the interpolated phonons, from a finer mesh of k-points, couldn't be had, so they are interpolated plainly, which can put λ a fifth or more off.", "r²SCAN treats the f electrons of Yb as ordinary band electrons, which is wrong where they are nearly localised. Their repulsion, which is left out, makes them heavier, and can break pairs or bind them without phonons, so the real heat capacity and transition may be quite different. Spin–orbit coupling is left out, which may matter with Yb and Pb.", "The calculation of its resistivity also tried meshes that this one didn't, and came to λ = 0.22.", "The remaining notes are on the crystal's structure and ground state.", "Spin–orbit coupling takes the ground state's density of states at the Fermi level from 0.32 to 0.73 per eV per atom. So large a change may come from a sharp peak, and is then unreliable."]}, "run_times": {"this_property": ["r²SCAN single point, 2 runs (9 atoms): 12 s (45 k-points) and 27 s (539 k-points) on 4 vCPUs (AMD EPYC).", "r²SCAN relaxation (9 atoms, 200 k-points, 2 steps): 24 s on 4 vCPUs (AMD EPYC).", "r²SCAN DFPT electron–phonon coupling with its ground state, Boltzmann resistivity and Eliashberg equations, 5 runs (9 atoms): from 84 min (96 k-points, 12-point q-mesh, 2,592-point fine k- and q-mesh) to 4.6 h (128 k-points, 16-point q-mesh, 16,000-point fine k- and q-mesh) on 60 vCPUs, summing to 13 h.", "Together these used 805 vCPU-hours.", "Of these, the runs added for the Boltzmann equation for a metal (methods run: r²SCAN, r²SCAN DFPT) used 228 vCPU-hours.", "Of these, the runs added for Eliashberg theory (methods run: r²SCAN DFPT) used 577 vCPU-hours.", "A calculation may also rest on runs that weren't added for it."]}}